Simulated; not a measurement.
{"formula": "V4SnC2As", "space_group": "P-6m2", "property": "magnetic ground state among collinear orders", "method": {"name": "r²SCAN", "program": "dft", "known_error": "On metals of V to Ni other than oxides and halides in our tests, it told rightly whether a magnet has a net moment or is an antiferromagnet in 82 of 96, made strong magnets' net moments 14% too large on average, and gave moments to 13 of 22 that have no magnetic order. Its competing phases and elements may have used any of our builds. Put on one zero, their energies agreed within 0.13 meV per atom in nine of ten, but about one magnetic run in fifty ended in another state."}, "notes": ["The moments are spins alone, and a site's is that within a sphere whose radius is about 0.4 of its atom's shortest bond.", "A label such as V1 counts that element's sites, in the structure's order.", "The values with spin–orbit coupling rest on a further run, with no atom moved and the spins started along c. All the others leave it out.", "The polarisation is averaged over about 0.1 eV.", "Moments that are too large can reverse the polarisation's sign, as they do in iron.", "r²SCAN puts grey tin, the reference for Sn, about 0.1 eV per atom too far below white tin, the metal (against the real difference in Mehl et al., arXiv:2010.07168). So a metal's formation energy can be about 0.1 eV too high for each Sn atom, as our fit to measured intermetallics also finds, with a wide scatter. That changes its energy above the hull only where elemental Sn is a competing phase.", "In our tests r²SCAN made most magnetic metals' net moments too large, a few by over half. A weak moment can be several times too large, and even a large one may not be real."], "caution": "Some of these results are doubtful; see the notes after them.", "structure": {"cell": {"a": 3.099, "c": 12.162}, "sites": [["V", "2g", 0, 0, 0.3541], ["V", "2h", "1/3", "2/3", 0.1858], ["Sn", "1a", 0, 0, 0], ["C", "2i", "2/3", "1/3", 0.2667], ["As", "1d", "1/3", "2/3", 0.5]], "relaxed_in": "r²SCAN", "starting_structure": "a calculated one from the Open Quantum Materials Database"}, "values": {"magnetic_order": "ferromagnetic", "kind_of_order_is_decided_in_this_method": false, "net_moment_μB_per_formula_unit": 1.07, "magnetisation_T": 0.12, "site_moments_μB": {"V1": -0.13, "V2": 0.55}, "spin_polarisation_at_fermi_level_percent": 10, "with_spin_orbit": {"sizes_of_spin_moments_μB": {"V": {"from": 0.14, "to": 0.54}}, "net_spin_moment_μB_per_formula_unit": 1.01}, "without_it_on_the_same_k_points": {"sizes_of_spin_moments_μB": {"V": {"from": 0.15, "to": 0.54}}, "net_spin_moment_μB_per_formula_unit": 1.01}, "list_of_orders": [{"order": "spins opposed in none of the V2–V2 pairs at 3.10 Å and all at 7.64 Å", "energy_meV_per_magnetic_atom": -0.8}, {"order": "parallel spins", "energy_meV_per_magnetic_atom": 0}, {"order": "spins opposed in 2/3 of the V2–V2 pairs at 3.10 Å and all at 7.64 Å", "energy_meV_per_magnetic_atom": 1.2}, {"order": "spins opposed in 2/3 of the V2–V2 pairs at 3.10 Å and none at 7.64 Å", "energy_meV_per_magnetic_atom": 3.3}]}, "ground_state": {"method": "r²SCAN", "program": "dft", "energy_above_hull_meV_per_atom": 52}, "notes_on_the_results": {"notes": ["By their coarse meshes of k-points, the list's energies can be several meV off.", "The magnetic order is undecided, since the lowest states are too close to rank with confidence. One of them has opposed spins and no net moment, and the values are for another.", "No state is clearly lower than this one, of those found from 13 collinear starts. The list's distances and energies, per magnetic atom, are from rougher runs with fewer k-points, on the structure relaxed from parallel spins. With the two compared states relaxed and with the full k-points, the lowest of them lies 0.5 meV per magnetic atom below this state, which is too little to count. The list leaves out the state without moments, which lies at +19.4. The atoms that count as magnetic here are half of the V."]}}